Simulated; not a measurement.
{"property": "migration barrier of a dopant or an impurity", "host": "MgO", "host_structure": "rock-salt", "guest": "Ge", "defect": "interstitial Ge", "charge": 0, "unpaired_electrons": 0, "choice_of_charge": "A rough first look in r²SCAN tried the charges +4, +2 and 0. This one was taken as the lowest of those over part of the gap. It needn't be the stable one at a given Fermi level.", "definition": "The highest point of the lowest path that was found on which the guest can travel without end in at least one direction, counted from the defect's lowest form (a form is a relaxed local minimum), at a fixed charge and spin. As for diffusion in equilibrium, the path needn't pass through that form, though a guest that starts there has to get out of it first. The guest may take a host atom's site while that atom stays beside it (within 3.3 Å for the lowest form, unless the path has a lower one, and about 4.7 Å on the way, or 0.3 Å more in the larger cell). It leaves out the energy to form the defect, and any trapping at others.", "method": "Plane-wave PAW DFT in our DFT code, on the host's r²SCAN lattice, with the supercell fixed and all atoms free. Forms were relaxed from many starts and joined by climbing-image elastic bands, in r²SCAN at 420 eV, in 128 sites with one mean-value k-point. The search then went on from its low forms and hops in 250 sites with the Γ point. In all it took 59 relaxations and 35 bands in r²SCAN. r²SCAN's barrier is from single points on the deciding structures, at 520 eV with one mean-value k-point. HSE06's adds to each of those the change from r²SCAN to HSE06 in the 128-site cell, where both relaxed the forms and the bands. HSE06 had no search of its own. The barrier has no spin polarisation. Single points at 420 eV, with the searches' k-points, then tested the lowest form and the highest saddle against r²SCAN's triplet and, if that lay under 2.5 eV above, against a start with opposite spins. Warnings about magnetism can come from those. There is no zero-point, thermal, spin–orbit or added dispersion term.", "known_errors": "Against measured barriers of interstitials, r²SCAN missed 13 in covalent semiconductors, mostly silicon, by 0.11 eV on average (at worst 0.75 too low); 5 of H, Li and He in TiO₂, SnO₂ and In₂O₃ by 0.42 eV on average (at worst 1.15 too low); and 10 loosely measured ones, most in nitrides, by 0.43 eV on average (at worst 1.15 too low). HSE06 did about as well. None was of a halogen or in HfO₂, ZrO₂ or Al₂O₃, and a measured barrier can include trapping or be along a harder direction. The search can miss a lower form or path. A second one, with other random starts and twice the effort, moved 3 of 97 barriers by over 0.1 eV. VASP, on the same structures, came within 0.02 eV of 18 r²SCAN barriers of closed-shell defects in hosts with a gap, on average, and 0.11 at worst.", "migration_barrier_eV": {"r2SCAN": 0.36, "HSE06": 0.34}, "r2SCAN_barrier_is_for_travel": "within the (1 1 1) plane", "directions": {"about": "These are r²SCAN's as relaxed, and those by extent count from form A. Directions and planes are in the conventional cell, and stand for their equivalents, which together may span more dimensions than one path does. All but the lowest had a lighter search, and so are upper bounds.", "r2SCAN_barriers_by_extent_of_travel_eV": {"within the (1 1 1) plane": 0.37, "in all three dimensions": 0.57}}, "path": {"about": "Structures and energies here are r²SCAN's as relaxed, before the final single points, and energies count from form A. A letter stands for all of a form's copies by symmetry, and a hop may be taken either way. Up to five of the lowest forms are listed, with those on the path. Other atoms than those named may lie well off their sites.", "forms": {"A": {"r2SCAN_energy_eV": 0.0, "is": "Ge between the sites, with a displaced Mg atom 2.2 Å from it. Nearest to the guest are 3 O at 2.08 Å and 4 Mg at 2.21 to 2.41 Å."}}, "hops": [{"hop": 1, "between": ["A", "A"], "largest_moves": "Ge by 1.8 Å", "r2SCAN_energies_along_it_eV": [0.0, 0.14, 0.37, 0.25, 0.05, 0.0], "is_the_highest": true}], "a_sequence_of_hops_that_repeats": [1], "at_the_highest_saddle": "Nearest to the guest are 2 O at 1.99 Å and 2 Mg at 2.22 Å."}, "r2SCAN_as_relaxed_by_sites_in_the_supercell_eV": {"128": 0.39, "250": 0.37, "128, for the larger cell's form and saddle": 0.38}, "structures": {"about": "The cells are the host's r²SCAN ones. The atoms are those within 4.5 Å of the guest, in Å from it, as r²SCAN relaxed them. The saddle needn't lie beside the lowest form.", "space_group": "Fm-3m (225)", "conventional_cell_ang": [[4.204, 0.0, 0.0], [0.0, 4.204, 0.0], [0.0, 0.0, 4.204]], "supercell_ang": [[0.0, 10.511, 10.511], [10.511, 0.0, 10.511], [10.511, 10.511, 0.0]], "lowest_form": ["Ge 0.00 0.00 0.00", "O 0.74 -1.79 0.74", "O -1.79 0.74 0.74", "O 0.74 0.74 -1.80", "Mg 1.28 1.28 1.27", "Mg -1.66 -1.66 0.52", "Mg 0.53 -1.65 -1.66", "Mg -1.66 0.53 -1.66", "O -1.70 -1.70 -1.71", "O 0.65 0.65 2.92", "O 2.93 0.65 0.64", "O 0.65 2.93 0.64", "Mg 0.61 -1.50 2.71", "Mg -1.51 0.61 2.71", "Mg 2.72 -1.50 0.60", "Mg -1.51 2.72 0.60", "Mg 2.71 0.61 -1.51", "Mg 0.61 2.72 -1.51", "O -1.51 -1.51 2.67", "O 2.67 -1.50 -1.51", "O -1.51 2.68 -1.51", "Mg 0.60 -3.70 0.60", "Mg -3.70 0.61 0.60", "Mg 0.60 0.61 -3.71", "O -1.54 -3.66 0.57", "O 0.58 -3.66 -1.54", "O -3.66 -1.53 0.57", "O -3.66 0.58 -1.54", "O 0.58 -1.53 -3.67", "O -1.54 0.58 -3.67", "Mg 2.88 0.53 2.88", "Mg 0.52 2.89 2.88", "Mg 2.88 2.89 0.52", "O 2.74 -1.50 2.73", "O -1.50 2.74 2.73", "O 2.74 2.74 -1.51", "Mg -1.56 -3.67 -1.56", "Mg -3.68 -1.56 -1.56", "Mg -1.56 -1.56 -3.68"], "highest_saddle": ["Ge 0.00 0.00 0.00", "O 0.00 -1.41 -1.41", "O 0.00 1.41 1.41", "Mg -0.40 -1.54 1.54", "Mg 0.40 1.54 -1.54", "O -2.11 1.02 -1.02", "O 2.11 -1.02 1.02", "Mg 2.11 -1.07 -1.13", "Mg -2.11 -1.13 -1.07", "Mg 2.11 1.13 1.07", "Mg -2.11 1.07 1.13", "O -2.32 -1.24 1.24", "O 2.32 1.24 -1.24", "Mg -0.01 -3.28 -1.08", "Mg 0.01 -1.08 -3.28", "Mg -0.01 1.08 3.28", "Mg 0.01 3.28 1.08", "O -0.03 -3.32 1.10", "O 0.03 1.10 -3.32", "O -0.03 -1.10 3.32", "O 0.03 3.32 -1.10", "Mg 2.08 -3.15 1.03", "Mg -2.08 1.03 -3.15", "Mg 2.08 -1.03 3.15", "Mg -2.08 3.15 -1.03", "O 2.12 -3.19 -1.06", "O -2.12 -1.06 -3.19", "O 2.12 1.06 3.19", "O -2.12 3.19 1.06", "O 2.14 -1.04 -3.21", "O -2.14 -3.21 -1.04", "O 2.14 3.21 1.04", "O -2.14 1.04 3.21", "Mg -2.23 -3.28 1.06", "Mg 2.23 1.06 -3.28", "Mg -2.23 -1.06 3.28", "Mg 2.23 3.28 -1.06", "Mg 4.19 -1.03 1.03", "Mg -4.19 1.03 -1.03", "O 4.20 -1.05 -1.07", "O -4.20 -1.07 -1.05", "O 4.20 1.07 1.05", "O -4.20 1.05 1.07"]}, "warnings_in_any_run_including_those_set_aside": {"cutoff_below_recommended": "The cutoff of 420 eV is below the recommended 500 eV.", "lost_moment": "An atom or the cell lost its initial magnetic moment."}, "run_times": ["a first look at one charge, with several r²SCAN relaxations side by side, in our DFT code (129 atoms): 221 s on 16 vCPUs (AMD EPYC).", "a stretch of the search, which is many r²SCAN relaxations and elastic bands, in our DFT code, 3 runs (129 to 251 atoms): 708 to 6,015 s each on 16 vCPUs (AMD EPYC, Intel Xeon).", "r²SCAN single point, in our DFT code, 2 runs (129 atoms): 28 to 30 s each on 16 vCPUs (AMD EPYC).", "r²SCAN single point, at the higher cutoff and on the finer mesh, in our DFT code, 2 runs (251 atoms): 57 to 67 s each on 16 vCPUs (AMD EPYC).", "relaxations in r²SCAN and then in HSE06, in our DFT code (129 atoms): 134 s on 16 vCPUs (AMD EPYC).", "elastic bands in r²SCAN and then in HSE06, with their ends' relaxations, in our DFT code (129 atoms): 540 s on 16 vCPUs (AMD EPYC).", "HSE06 single point, in our DFT code (129 atoms): 95 s on 16 vCPUs (AMD EPYC).", "r²SCAN single points that test a closed shell against spin-polarised states, in our DFT code (251 atoms): 279 s on 16 vCPUs (AMD EPYC).", "r²SCAN and HSE06 single points that test a closed shell against spin-polarised states, in our DFT code, 2 runs (129 atoms): 477 to 546 s each on 16 vCPUs (AMD EPYC)."]}